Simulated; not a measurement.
{"formula": "Ti2MoGa3", "space_group": "Cmmm", "property": "relaxed structure and formation energy", "method": {"name": "r²SCAN", "program": "dft", "known_error": "On alloys and other crystals with few anions or none in our tests, it missed measured formation enthalpies by 0.05 eV per atom and volumes by 1.5% on average. Its competing phases and elements may have used any of our builds. Put on one zero, their energies agreed within 0.13 meV per atom in nine of ten, but about one magnetic run in fifty ended in another state."}, "notes": ["A learned potential took the relaxation's first steps, and DFT finished it. No distortion of lower symmetry was looked for, except any that an order of spins or orbitals brings, so the crystal may be unstable against one.", "The hull is built from a list of measured and predicted phases of these elements, in the same method. Most of those were relaxed by a learned potential and then loosely by DFT, which in a few left the potential's cell as it was.", "In our tests the cohesive energies of 22 transition metals missed by 0.4 eV per atom on average, and a compound carries its elements' errors in proportion.", "The states at the Fermi level are averaged over about 0.1 eV.", "A label such as Ga1 counts that element's sites, in the structure's order.", "The formation energy is relative to ω-Ti (lower in r²SCAN than its usual form), bcc Mo and α-Ga.", "Our list of phases has no other structure of this formula, so none was compared."], "caution": "Some of these results are doubtful; see the notes after them.", "values": {"formation_energy_eV_per_atom": -0.408, "energy_above_hull_meV_per_atom": 45, "cohesive_energy_eV_per_atom": 4.33, "band_gap_eV": 0.0, "states_at_fermi_level_per_eV_per_atom": 0.32, "unenhanced_sommerfeld_coefficient_mJ_per_K2_per_mol_of_atoms": 0.74, "density_g_per_cm3": 7.2, "volume_Å3_per_atom": 15.4, "magnetic_order": "antiferromagnetic", "kind_of_order_is_decided_in_this_method": false, "net_moment_μB_per_formula_unit": 0.0, "dimensions_of_bonding": 3, "is_polar": false, "nearest_neighbours_Å": {"Ga–Ga": 2.67, "Mo–Ga": 2.7, "Ti–Ga": 2.7}, "neighbours": {"Ti": "8 Ga (4 at 2.70, 2 at 2.87 and 2 at 2.97 Å), 2 Mo at 2.73 Å and 4 Ti (2 at 3.04 and 2 at 3.45 Å)", "Mo": "8 Ga (4 at 2.70 and 4 at 2.91 Å) and 4 Ti at 2.73 Å [cuboctahedron]", "Ga1": "4 Ga at 2.67 Å, 4 Mo at 2.70 Å and 4 Ti at 2.97 Å [cuboctahedron]", "Ga2": "4 Ga (2 at 2.67 and 2 at 3.15 Å), 6 Ti (4 at 2.70 and 2 at 2.87 Å) and 2 Mo at 2.91 Å"}, "shortest_distances_of_other_pairs_Å": {"Mo–Mo": 3.45}, "lowest_mixture_of_other_formulas": [{"formula": "Ti3Mo2Ga4", "space_group": "P6_3/mcm", "share_of_atoms": 0.75, "formation_energy_eV_per_atom": -0.443, "structure_is_from": "our own calculations"}, {"formula": "TiGa2", "space_group": "I4_1/amd", "share_of_atoms": 0.25, "formation_energy_eV_per_atom": -0.483, "structure_is_from": "the Materials Project"}], "energy_above_that_mixture_meV_per_atom": 45}, "structure": {"cell": {"a": 4.147, "b": 12.922, "c": 3.448}, "sites": [["Ti", "4i", 0, 0.336, 0], ["Mo", "2c", 0.5, 0, 0.5], ["Ga", "2a", 0, 0, 0], ["Ga", "4j", 0, 0.1582, 0.5]], "relaxed_in": "r²SCAN", "before_relaxation": {"source": "a calculated one from the Alexandria database", "space_group": "Cmmm", "cell": {"a": 4.198, "b": 13.015, "c": 3.445}, "sites": [["Ti", "4i", 0, 0.3367, 0], ["Mo", "2c", 0.5, 0, 0.5], ["Ga", "2a", 0, 0, 0], ["Ga", "4j", 0, 0.1598, 0.5]]}}, "notes_on_the_results": {"notes": ["The magnetic order is undecided, since the lowest states are too close to rank with confidence. Only some starts reach its moments, and DFT often gives such a metal moments that the real one lacks, so this one's may not be real."]}, "run_times": {"relaxation_and_ground_state": ["The learned potential PET-MAD, first guess at the structure, which DFT may not use (6 atoms): 11 s on 4 vCPUs (AMD EPYC).", "r²SCAN single point, 15 runs: from 7 s (6 atoms, 336 k-points, light settings) to 59 s (12 atoms, 192 k-points, spin-polarised, light settings) on 4 vCPUs (AMD EPYC), summing to 6.0 min.", "r²SCAN single point, 5 runs (12 atoms, spin-polarised): from 14 s (168 k-points, light settings) to 25 s (480 k-points) on 16 vCPUs (AMD EPYC), summing to 96 s.", "r²SCAN relaxation (6 atoms, 448 k-points, 7 steps): 17 s on 4 vCPUs (AMD EPYC).", "r²SCAN relaxation (12 atoms, 480 k-points, spin-polarised, 6 steps): 37 s on 16 vCPUs (AMD EPYC).", "r²SCAN single point with band energies (12 atoms, 480 k-points, bands at 192 k-points, spin-polarised): 37 s on 16 vCPUs (AMD EPYC).", "Together these used 71 vCPU-minutes."]}}